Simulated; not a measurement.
{"formula": "C11H18Cl2N4OZn", "space_group": "P-1", "property": "electric field gradients and quadrupole couplings", "method": {"name": "r²SCAN+rVV10", "program": "dft", "known_error": "In our tests on 74 crystals, 83 quadrupole couplings of various elements lay typically 10% from the measured ones, and within 25% four times in five, though small ones can be far off."}, "notes": ["The gradients are for atoms at rest. Vzz is the tensor's principal value of largest size. A coupling is the size of eQVzz/h, for the isotope's tabulated quadrupole moment Q (Stone, IAEA, INDC(NDS)-0833, 2021). A site's number counts its element's sites in the structure's order.", "Our tests had no ²H, and no ¹⁴N in a molecule. Where water or a CH₃, NH₃ or NH₄ group turns, a measured coupling is an average, and can be far smaller.", "The remaining notes are on the crystal's structure and ground state.", "In a crystal of molecules, the gap in r²SCAN+rVV10 was typically 35 to 45% narrower than by G₀W₀ in our tests."], "caution": "Some of these results are doubtful; see the notes after them.", "values": {"sites": {"N1": {"Vzz_1e21_V_per_m2": 7.87, "asymmetry": 0.2, "isotope": "14N", "quadrupole_coupling_size_MHz": 3.89, "highest_NQR_line_MHz": 3.12}, "N2": {"Vzz_1e21_V_per_m2": -6.4, "asymmetry": 0.96, "isotope": "14N", "quadrupole_coupling_size_MHz": 3.16, "highest_NQR_line_MHz": 3.13}, "N3": {"Vzz_1e21_V_per_m2": 7.68, "asymmetry": 0.24, "isotope": "14N", "quadrupole_coupling_size_MHz": 3.79, "highest_NQR_line_MHz": 3.07}, "N4": {"Vzz_1e21_V_per_m2": -6.55, "asymmetry": 0.96, "isotope": "14N", "quadrupole_coupling_size_MHz": 3.24, "highest_NQR_line_MHz": 3.2}, "H1": {"Vzz_1e21_V_per_m2": 2.8, "asymmetry": 0.04, "isotope": "2H", "quadrupole_coupling_size_MHz": 0.193, "highest_NQR_line_MHz": 0.147}, "H2": {"Vzz_1e21_V_per_m2": 2.75, "asymmetry": 0.03, "isotope": "2H", "quadrupole_coupling_size_MHz": 0.19, "highest_NQR_line_MHz": 0.144}, "H3": {"Vzz_1e21_V_per_m2": 2.79, "asymmetry": 0.04, "isotope": "2H", "quadrupole_coupling_size_MHz": 0.193, "highest_NQR_line_MHz": 0.146}, "H4": {"Vzz_1e21_V_per_m2": 2.68, "asymmetry": 0.04, "isotope": "2H", "quadrupole_coupling_size_MHz": 0.185, "highest_NQR_line_MHz": 0.141}, "H5": {"Vzz_1e21_V_per_m2": 2.9, "asymmetry": 0.18, "isotope": "2H", "quadrupole_coupling_size_MHz": 0.201, "highest_NQR_line_MHz": 0.159}, "H6": {"Vzz_1e21_V_per_m2": 3.86, "asymmetry": 0.11, "isotope": "2H", "quadrupole_coupling_size_MHz": 0.267, "highest_NQR_line_MHz": 0.207}, "H7": {"Vzz_1e21_V_per_m2": 2.78, "asymmetry": 0.03, "isotope": "2H", "quadrupole_coupling_size_MHz": 0.192, "highest_NQR_line_MHz": 0.145}, "H8": {"Vzz_1e21_V_per_m2": 2.79, "asymmetry": 0.03, "isotope": "2H", "quadrupole_coupling_size_MHz": 0.193, "highest_NQR_line_MHz": 0.146}, "H9": {"Vzz_1e21_V_per_m2": 2.64, "asymmetry": 0.03, "isotope": "2H", "quadrupole_coupling_size_MHz": 0.182, "highest_NQR_line_MHz": 0.138}, "H10": {"Vzz_1e21_V_per_m2": 2.75, "asymmetry": 0.03, "isotope": "2H", "quadrupole_coupling_size_MHz": 0.19, "highest_NQR_line_MHz": 0.144}, "H11": {"Vzz_1e21_V_per_m2": 3.89, "asymmetry": 0.1, "isotope": "2H", "quadrupole_coupling_size_MHz": 0.269, "highest_NQR_line_MHz": 0.208}, "H12": {"Vzz_1e21_V_per_m2": 2.78, "asymmetry": 0.04, "isotope": "2H", "quadrupole_coupling_size_MHz": 0.192, "highest_NQR_line_MHz": 0.146}, "H13": {"Vzz_1e21_V_per_m2": 2.79, "asymmetry": 0.03, "isotope": "2H", "quadrupole_coupling_size_MHz": 0.193, "highest_NQR_line_MHz": 0.146}, "H14": {"Vzz_1e21_V_per_m2": 2.72, "asymmetry": 0.04, "isotope": "2H", "quadrupole_coupling_size_MHz": 0.188, "highest_NQR_line_MHz": 0.143}, "H15": {"Vzz_1e21_V_per_m2": 2.7, "asymmetry": 0.04, "isotope": "2H", "quadrupole_coupling_size_MHz": 0.187, "highest_NQR_line_MHz": 0.142}, "H16": {"Vzz_1e21_V_per_m2": 2.78, "asymmetry": 0.03, "isotope": "2H", "quadrupole_coupling_size_MHz": 0.192, "highest_NQR_line_MHz": 0.146}, "H17": {"Vzz_1e21_V_per_m2": 2.72, "asymmetry": 0.03, "isotope": "2H", "quadrupole_coupling_size_MHz": 0.188, "highest_NQR_line_MHz": 0.142}, "H18": {"Vzz_1e21_V_per_m2": 2.83, "asymmetry": 0.2, "isotope": "2H", "quadrupole_coupling_size_MHz": 0.195, "highest_NQR_line_MHz": 0.156}, "Zn": {"Vzz_1e21_V_per_m2": 1.93, "asymmetry": 0.76, "isotope": "67Zn", "quadrupole_coupling_size_MHz": 5.71, "highest_NQR_line_MHz": 1.57}, "C1": {"Vzz_1e21_V_per_m2": 0.93, "asymmetry": 0.65}, "C2": {"Vzz_1e21_V_per_m2": -2.06, "asymmetry": 0.72}, "C3": {"Vzz_1e21_V_per_m2": 0.93, "asymmetry": 0.21}, "C4": {"Vzz_1e21_V_per_m2": -2.07, "asymmetry": 0.75}, "C5": {"Vzz_1e21_V_per_m2": -1.19, "asymmetry": 0.81}, "C6": {"Vzz_1e21_V_per_m2": -2.43, "asymmetry": 0.3}, "C7": {"Vzz_1e21_V_per_m2": 0.95, "asymmetry": 0.57}, "C8": {"Vzz_1e21_V_per_m2": 0.92, "asymmetry": 0.2}, "C9": {"Vzz_1e21_V_per_m2": 1.1, "asymmetry": 0.66}, "C10": {"Vzz_1e21_V_per_m2": -2.35, "asymmetry": 0.26}, "C11": {"Vzz_1e21_V_per_m2": 1.11, "asymmetry": 0.56}, "O": {"Vzz_1e21_V_per_m2": -13.7, "asymmetry": 0.83, "isotope": "17O", "quadrupole_coupling_size_MHz": 8.49, "highest_NQR_line_MHz": 2.31}, "Cl1": {"Vzz_1e21_V_per_m2": 10.1, "asymmetry": 0.14, "Vzz_axis": "towards a neighbouring Zn", "isotope": "35Cl", "quadrupole_coupling_size_MHz": 19.9, "highest_NQR_line_MHz": 9.96}, "Cl2": {"Vzz_1e21_V_per_m2": 11.1, "asymmetry": 0.14, "Vzz_axis": "towards a neighbouring Zn", "isotope": "35Cl", "quadrupole_coupling_size_MHz": 21.9, "highest_NQR_line_MHz": 11.0}}}, "structure": {"cell": {"a": 8.431, "b": 9.374, "c": 9.487, "alpha": 84.89, "beta": 80.39, "gamma": 72.82}, "sites": [["N", "2i", 0.0508, 0.1626, 0.3526], ["N", "2i", 0.1113, 0.8142, 0.6629], ["N", "2i", 0.2746, 0.3691, 0.197], ["N", "2i", 0.4274, 0.3923, 0.1736], ["H", "2i", 0.0513, 0.5581, 0.7973], ["H", "2i", 0.0567, 0.5128, 0.6192], ["H", "2i", 0.0894, 0.3703, 0.7566], ["H", "2i", 0.0651, 0.8176, 0.22], ["H", "2i", 0.1459, 0.8243, 0.7592], ["H", "2i", 0.1597, 0.8206, 0.9743], ["H", "2i", 0.2044, 0.1248, 0.6594], ["H", "2i", 0.2461, 0.2642, 0.5339], ["H", "2i", 0.2634, 0.8302, 0.2402], ["H", "2i", 0.3146, 0.0762, 0.4865], ["H", "2i", 0.2782, 0.9188, 0.9181], ["H", "2i", 0.3308, 0.4797, 0.9019], ["H", "2i", 0.3763, 0.4283, 0.7219], ["H", "2i", 0.4297, 0.8135, 0.6091], ["H", "2i", 0.4466, 0.8, 0.422], ["H", "2i", 0.4621, 0.6381, 0.5365], ["H", "2i", 0.4547, 0.297, 0.8561], ["H", "2i", 0.467, 0.6909, 0.8624], ["Zn", "2i", 0.2319, 0.1708, 0.1878], ["C", "2i", 0.0182, 0.4844, 0.7318], ["C", "2i", 0.0516, 0.1773, 0.4921], ["C", "2i", 0.1131, 0.7898, 0.4343], ["C", "2i", 0.1645, 0.4997, 0.2365], ["C", "2i", 0.172, 0.7679, 0.2775], ["C", "2i", 0.2137, 0.7855, 0.5379], ["C", "2i", 0.2123, 0.1592, 0.5462], ["C", "2i", 0.2493, 0.6079, 0.2385], ["C", "2i", 0.3979, 0.7578, 0.526], ["C", "2i", 0.4183, 0.5343, 0.1965], ["C", "2i", 0.428, 0.415, 0.8223], ["O", "2i", 0.2624, 0.8213, 0.91], ["Cl", "2i", 0.1124, 0.1726, -0.0083], ["Cl", "2i", 0.475, 0.0001, 0.2056]], "relaxed_in": "r²SCAN+rVV10", "starting_structure": "a measured one from the Crystallography Open Database"}, "ground_state": {"method": "r²SCAN+rVV10", "program": "dft", "energy_above_hull_meV_per_atom": 139, "magnetic_order": "none"}, "notes_on_the_results": {"notes": ["By Löwdin's projections, Cl1's p orbital along the axis of Vzz holds 1.81 electrons, and the two across it 1.94 each on average; Cl2's p orbital along the axis of Vzz holds 1.80 electrons, and the two across it 1.95 each on average. These counts move charge from anions to cations, so they compare only between sites with like neighbours, and to about 0.03 electron. In our tests an imbalance of under 0.2 electron followed the gradient poorly.", "Where the asymmetry is near 1, Vzz's sign and axis say little."]}, "run_times": {"this_property": ["r²SCAN+rVV10 single point with electric field gradients (74 atoms, 60 k-points): 37 s on 16 vCPUs (Intel Xeon).", "r²SCAN+rVV10 single point (74 atoms, 60 k-points): 64 s on 16 vCPUs (Intel Xeon).", "Together these used 27 vCPU-minutes."]}}